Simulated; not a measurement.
{"formula": "CdAsP", "space_group": "I2_12_12_1", "property": "surface energy and band edges", "of": {"face": "(1 1 2)", "terminations": ["Cd, with As at 0.16 Å, As at 0.49 Å, Cd at 0.65 Å and P at 0.77 Å beneath it as cut", "P, with P at 0.52 Å and Cd at 0.64 Å beneath it as cut"]}, "method": {"name": "r²SCAN on a slab, with HSE06 for the band edges that are marked so", "program": "dft", "known_error": "We haven't tested such a face's values against measurement."}, "notes": ["The surface stress is rough: in our test on one face of a metal, it went from 0.8 to 1.9 N/m with the mesh and the thickness.", "The cut breaks 4.0 Cd–As (2.74 Å), 2.0 As–P (2.33 Å) and 2.0 Cd–P (2.62 Å) bonds per nm², for the two new faces together.", "The slab's two sides differ, so its energy and stress are their means, and any pair of numbers is in the order of the terminations.", "The slab is bare and stoichiometric. A learned potential (PET-OMat) chose its cut and starting positions, from which r²SCAN relaxed it, with its middle held. A reconstruction may have been missed."], "caution": "Some of these results are doubtful; see the notes after them.", "structure": {"cell": {"a": 4.594, "b": 7.627, "c": 8.175}, "sites": [["Cd", "4a", 0.1351, 0, 0.25], ["As", "4b", 0.25, 0.5579, 0], ["P", "4c", 0, 0.25, 0.6711]], "relaxed_in": "r²SCAN", "starting_structure": "a calculated one from the Materials Project", "slab": {"atoms": 42, "thickness_A": 19.8, "surface_cell": {"a": 6.04, "b": 8.87, "gamma": 70.4}}}, "values": {"mean_surface_energy_J_per_m2": 0.58, "ionisation_energy_eV": null, "electron_affinity_eV": null, "mean_tensile_surface_stress_averaged_over_directions_N_per_m": 0.8, "outer_atoms_move_out_from_slab_middle_A": [{"Cd": -0.55}, {"P": 0.23}]}, "ground_state": {"method": "r²SCAN", "program": "dft", "energy_above_hull_meV_per_atom": 30, "magnetic_order": "none"}, "notes_on_the_results": {"notes": ["Once relaxed, the slab seems to have an electric field inside, which tilts its levels from one face to the other. So its levels are unreliable, and aren't given as values.", "The slab has next to no gap, because its faces have states of their own or charge passes between them. Moments or a larger reconstruction could open a gap and lower the energy.", "The remaining notes are on the crystal's structure and ground state.", "At its size, the gap in r²SCAN is typically 20 to 40% too narrow, by our tests, and can be under half the real one."]}, "run_times": {"this_property": ["The learned potential PET-OMat, first guess at the structure, which DFT may not use (6 atoms): 8 s on 4 vCPUs (Intel Xeon).", "The learned potential PET-OMat, screening and relaxations of candidate slabs, 3 runs (at most 128 atoms): from 39 s (1 face) to 5.3 min (12 faces) on 16 vCPUs, summing to 6.9 min.", "r²SCAN single point, 3 runs (cell with vacuum): from 4 s (42 atoms, 20 k-points) to 7 s (42 atoms, 63 k-points) on one H100 GPU, summing to 16 s.", "r²SCAN single point, 6 runs: from 28 s (6 atoms, 240 k-points) to 4.8 min (12 atoms, 756 k-points) on 4 vCPUs, summing to 10 min.", "r²SCAN single point, 16 runs: from 19 s (36 atoms, 6 k-points, cell with vacuum) to 3.6 min (42 atoms, 63 k-points, cell with vacuum) on 16 vCPUs, summing to 23 min.", "r²SCAN relaxation in a fixed cell (30 atoms, 12 k-points, cell with vacuum, 9 steps): 3.9 min on 4 vCPUs (Intel Xeon 6975P-C).", "r²SCAN relaxation in a fixed cell, 8 runs (cell with vacuum): from 61 s (48 atoms, 10 k-points, 5 steps) to 3.1 min (72 atoms, 9 k-points, 7 steps) on 16 vCPUs (AMD EPYC), summing to 15 min.", "r²SCAN single point with band energies, 4 runs (cell with vacuum): from 1.9 min (48 atoms, 21 k-points, bands at 18 k-points) to 7.6 min (42 atoms, 63 k-points, bands at 20 k-points) on 16 vCPUs, summing to 16 min.", "r²SCAN single point with band energies (6 atoms, 144 k-points, bands at 1 k-point): 6 s on 4 vCPUs (Intel Xeon 6975P-C).", "HSE06 single point with band energies (6 atoms, 144 k-points, bands at 2 k-points): 36 s on 16 vCPUs (AMD EPYC).", "HSE06 single point, 4 runs (cell with vacuum): from 20 min (36 atoms, 6 k-points) to 2.8 h (36 atoms, 8 k-points) on 16 vCPUs (AMD EPYC), summing to 4.4 h.", "Together these used 88 vCPU-hours and 16 s of an H100.", "These runs were for 4 cuts of its faces together."]}}